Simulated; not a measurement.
{"formula": "Mg2GaPN4", "space_group": "Pmn2_1", "property": "spin–orbit splittings at the band edges", "method": {"name": "r²SCAN with spin–orbit coupling", "program": "dft", "known_error": "In our tests on 11 semiconductors with no atom heavier than tellurium, r²SCAN's split-off energies were typically 5% under the measured ones (in Carrier and Wei, arXiv:cond-mat/0403409), while its gaps are usually too narrow, and its spin splittings have had only one test against measurement (Sakano et al., arXiv:1205.3005)."}, "notes": ["The bands, and so the gap, were made self-consistent with spin–orbit coupling, with no atom moved.", "The remaining notes are on the crystal's structure and ground state.", "The gap in r²SCAN is typically 20 to 30% too narrow, by our tests."], "values": {"r²SCAN_gap_without_the_coupling_eV": 3.13, "r²SCAN_gap_with_the_coupling_eV": 3.13, "valence_top_at": "Γ", "conduction_bottom_at": "Γ", "valence_spin_splitting_meV": 0, "valence_spin_splitting_coefficient_α_eV_Å": "under 0.05", "conduction_spin_splitting_meV": 0, "conduction_spin_splitting_coefficient_α_eV_Å": "under 0.05"}, "structure": {"cell": {"a": 6.143, "b": 5.634, "c": 5.075}, "sites": [["Mg", "4b", 0.248, 0.1709, 0], ["Ga", "2a", 0, 0.3542, 0.4932], ["P", "2a", 0, 0.6643, 0.9903], ["N", "2a", 0, 0.3924, 0.1111], ["N", "2a", 0, 0.6552, 0.667], ["N", "4b", 0.2225, 0.8126, 0.089]], "relaxed_in": "r²SCAN", "starting_structure": "a calculated one from the Alexandria database"}, "ground_state": {"method": "r²SCAN", "program": "dft", "energy_above_hull_meV_per_atom": 35, "magnetic_order": "none"}, "notes_on_the_results": {"notes": ["Without the coupling, neither edge is a threefold level that lies clear of the other bands, so no split-off energy is given.", "Spins at the valence edge: the band's two branches lie within 1 meV of each other. Near Γ they have no splitting that is linear in k, or one with a coefficient under 0.05 eV Å.", "Spins at the conduction edge: the band's two branches lie within 1 meV of each other. Near Γ they have no splitting that is linear in k, or one with a coefficient under 0.05 eV Å."]}, "run_times": {"this_property": ["r²SCAN+SOC single point with band energies (16 atoms, 54 k-points, with a search for the band edges): 99 s on 16 vCPUs (AMD EPYC)."]}}